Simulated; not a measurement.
{"formula": "La3Au7Ga4", "space_group": "C2/m", "property": "orbital make-up of the electronic states", "method": {"name": "r²SCAN, with Löwdin's projections of the states", "program": "our DFT code", "known_error": "In our tests on 61 crystals, our DFT code and VASP agreed within 0.05 eV on a centre and 1 point on a share nine times in ten, but another choice of orbitals often changes a share by 10 to 60% of itself, and typically moves a centre by 0.1 eV, or by 0.3 for an early metal's d and 0.7 for a metal's p."}, "notes": ["Our DFT code projects the states on free atoms' orbitals, made orthogonal by Löwdin's method, and our own script averages over energy, so counts and shares are approximate.", "A shell's centre is the mean energy of the middle 80% of its filled states, over all its element's atoms, and its marks are the means around their 10% and 90% points. Its count includes its share of the bonds, so a formally empty shell has one too.", "Energies are from the Fermi level, and states are counted down to −12 eV, or −17 for La 5d, Ga 4s and Ga 4p. A shell may have gaps between its marks, so its centre is a mean and needn't be a level. Weight in a distant band can pull a mark far out, and the centre too.", "Densities of states are of both spins, and are converged to about 5%, except beside narrow peaks and in dips. Those at the Fermi level are averaged over about 0.1 eV, so beside a steep edge they take in its tail.", "The rest of the states lies in shells that aren't named, such as most elements' outer s, or in no orbital, as between the atoms. Most metals' empty p shells aren't projected on, so their neighbours' counts and shares take in part of that weight.", "The d shell of La is wide enough to take in part of the neighbours' states, so its weight in the filled states and at the Fermi level can be too high.", "The f shell of La is empty in the free atom, so its count is mixed in from other states, and its weight in the filled states and at the Fermi level depends much on the projection.", "These states are calculated without spin–orbit coupling, which would split Au 5d."], "values": {"filled_shells": {"La 5d": {"electrons_per_atom": 2.2, "centre_eV": -2.92, "lower_mark_eV": -7.1, "upper_mark_eV": -0.3}, "La 4f": {"electrons_per_atom": 0.2, "centre_eV": -2.21, "lower_mark_eV": -5.6, "upper_mark_eV": -0.2}, "Au 5d": {"electrons_per_atom": 9.6, "centre_eV": -4.94, "lower_mark_eV": -6.2, "upper_mark_eV": -3.5}, "Ga 4s": {"electrons_per_atom": 1.3, "centre_eV": -6.55, "lower_mark_eV": -8.7, "upper_mark_eV": -1.9}, "Ga 4p": {"electrons_per_atom": 2.3, "centre_eV": -3.02, "lower_mark_eV": -6.4, "upper_mark_eV": -0.4}}, "states_at_the_fermi_level_per_eV_per_atom": 0.55, "mean_states_per_eV_per_atom_in_ranges_from_the_fermi_level": {"−1.5 to 0 eV": 0.44, "−0.3 to 0 eV": 0.48, "0 to 0.3 eV": 0.6, "0 to 1.5 eV": 0.47}, "shares_at_the_fermi_level_percent": {"La 5d": 34, "Ga 4p": 34, "Au 5d": 10, "La 4f": 4, "Ga 4s": 3, "the rest": 15}, "states_at_the_fermi_level_per_eV_per_atom_of_its_element": {"La 5d": 0.88, "La 4f": 0.1, "Au 5d": 0.11, "Ga 4s": 0.052, "Ga 4p": 0.66}}, "structure": {"cell": {"a": 16.594, "b": 4.493, "c": 9.584, "beta": 124.88}, "sites": [["La", "2a", 0, 0, 0], ["La", "4i", 0.3151, 0, 0.3144], ["Au", "2c", 0, 0, 0.5], ["Au", "4i", 0.1384, 0, 0.8731], ["Au", "4i", 0.3236, 0, 0.6923], ["Au", "4i", 0.4979, 0, 0.2699], ["Ga", "4i", 0.1298, 0, 0.4111], ["Ga", "4i", 0.3253, 0, 0.9647]], "relaxed_in": "r²SCAN", "starting_structure": "a calculated one from the Alexandria database"}, "ground_state": {"method": "r²SCAN", "program": "our DFT code", "energy_above_hull_meV_per_atom": 51, "magnetic_order": "none"}, "notes_on_the_results": {"notes": ["Within 1.5 eV of the Fermi level the density of states, per eV and atom and averaged over about 0.1 eV, is highest (0.67) at the upper end of that range. Within 1.5 eV of the Fermi level it is lowest (0.27) at +1.05 eV."]}, "run_times": {"this_property": ["Our DFT code, r²SCAN single point with density of states (14 atoms, 9×9×9 k-mesh, 16×16×16 k-mesh for the density of states): 6.1 min on 16 vCPUs (Intel Xeon)."]}}